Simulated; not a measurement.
{"formula": "SiP", "space_group": "Cmc2_1", "property": "point defect", "of": {"defect": "C on P's site", "site": ["P", "4a", 0, 0.1138, 0.3521]}, "method": {"name": "HSE06 supercell at one k-point, with the atoms held where r²SCAN+rVV10 left them after a search in PBEsol, and corrected for its size", "program": "VASP 6.6.1, with our DFT code for the band gap and the permittivities, and pydefect 0.10.1 for the correction"}, "notes": ["Only the nearest neighbours are listed, so longer bonds may be left out.", "The remaining notes are on the crystal's structure and ground state.", "The gap in r²SCAN+rVV10 is typically 20 to 30% too narrow, by our tests."], "caution": "Some of these results are doubtful; see the notes after them.", "structure": {"cell": {"a": 3.518, "b": 20.508, "c": 13.829}, "sites": [["Si", "4a", 0, 0.0599, 0], ["Si", "4a", 0, 0.1707, 0.0416], ["Si", "4a", 0, 0.202, 0.6129], ["Si", "4a", 0, 0.205, 0.4438], ["Si", "4a", 0, 0.4326, 0.9288], ["Si", "4a", 0, 0.4356, 0.0981], ["P", "4a", 0, 0.0004, 0.6401], ["P", "4a", 0, 0.1138, 0.3521], ["P", "4a", 0, 0.2311, 0.9018], ["P", "4a", 0, 0.3106, 0.6423], ["P", "4a", 0, 0.3444, 0.1897], ["P", "4a", 0, 0.4589, 0.3993]], "relaxed_in": "r²SCAN+rVV10", "starting_structure": "a measured one from the Crystallography Open Database"}, "values": {"host_band_gap_eV": 1.87, "stable_charges": [0, -1], "further_charges_may_be_stable": true, "transition_levels": [{"charges": "0/-1", "above_valence_band_eV": 0.84, "below_conduction_band_eV": 1.03}]}, "ground_state": {"method": "r²SCAN+rVV10", "program": "our DFT code", "energy_above_hull_meV_per_atom": 0, "magnetic_order": "none"}, "notes_on_the_results": {"notes": ["Charges from +1 to −1 were calculated, in a supercell of 72 atoms whose images lie 10.6 Å apart. There, at one mean-value k-point, away from Γ, VASP relaxed nine defect structures with PBEsol, and then, with r²SCAN+rVV10, the best at each charge that the defect held. A relaxation stops, often at its first step in the second functional, once it is predicted to gain under 4 meV more in the first or 8 meV in the second, and that gain is counted. One that runs out of steps may have up to 50 meV left. The size correction (after Kumagai and Oba) uses a static permittivity of 6.8 to 10.8 by axis. Of three sites it is on the one that is lowest at a charge of −1, by 0.11 and 0.20 eV in PBEsol. Its other charges were started only there, and on another site its levels may differ. Of the six sites that P has, only three were calculated.", "VASP then ran HSE06 on three of the defect's structures and on the perfect cell, with the atoms held. Those are the states that were stable in r²SCAN or might become so, and the hybrid hasn't tested any other charge. The valence-band top is the perfect cell's highest level, moved by r²SCAN's step from its k-point to the true top, and the gap of 1.9 eV is HSE06's by our DFT code.", "A carrier is widely spread in the hybrid. In so small a cell its exchange with itself and the size correction then make its level too deep, so that isn't settled.", "A charge of +1 isn't counted, since its last carriers are probably the band's own, which only so small a cell holds near the defect.", "As the Fermi level rises through the gap, the defect's charge seems to go from +1 to 0, then −1. (+1/0) isn't settled, and came out 0.06 eV above the valence-band top and 1.82 eV below the conduction-band bottom. (0/−1) lies 0.84 eV above the valence-band top and 1.03 eV below the conduction-band bottom.", "Counting from the valence-band top, the study from r²SCAN+rVV10's energies, in the same gap, has (0/−1) at 0.91 eV.", "At a charge of −1, it has 3 Si at 1.83 Å, where P had 3 Si at 2.26 Å, and lies 0.7 Å off the site. At a charge of 0, with one unpaired electron and 48% of the atoms' spin on one C, it has 3 Si at 1.85 Å, where P had 3 Si at 2.26 Å, and lies 0.7 Å off the site. At a charge of +1, it has 3 Si at 1.84 Å, where P had 3 Si at 2.26 Å, and lies 0.7 Å off the site.", "At a charge of +1 a carrier has a wide orbital, which in so small a cell gains up to 0.09 eV too much by exchange with itself, so it may be bound that much less."], "on_the_method": {"known_error": "Only two deep acceptors' levels were checked, which were 0.06 and 0.13 eV deeper than measured."}}, "run_times": {"this_property": ["Our DFT code, r²SCAN single point (24 atoms, 20 k-points): 20 s on 4 vCPUs (AMD EPYC).", "Our DFT code, r²SCAN single point (24 atoms, 135 k-points): 18 s on 16 vCPUs (AMD EPYC).", "Our DFT code, r²SCAN single point with band energies, 3 runs (24 atoms, 20 k-points): from 9 s (bands at 15 k-points) to 26 s (bands at 67 k-points) on 16 vCPUs (AMD EPYC), summing to 50 s.", "Our DFT code, HSE06 single point with band energies (24 atoms, 40 k-points, bands at 5 k-points): 3.5 min on 32 vCPUs (AMD EPYC).", "Our DFT code, r²SCAN single point with band energies (24 atoms, 81 k-points, bands at 4 k-points): 11 s on 16 vCPUs (AMD EPYC).", "Our DFT code, r²SCAN DFPT Γ-point phonons, permittivity and Born charges with their ground state (24 atoms, 40 k-points, further k-points of its own for the field's response): 2.0 min on 16 vCPUs (AMD EPYC).", "pydefect, finite-size charge corrections, 11 runs: 2 to 3 s each on 4 vCPUs (AMD EPYC), summing to 25 s.", "Its runs, timed or not, include those on the perfect crystal, and the semilocal search for the defect's structures."]}}